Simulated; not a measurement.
{"title": "On fluorinated rutile SnO₂(110), with 9.3 F per nm², one Sn atom takes 3 NH₂ in exchange for the surface's halide", "sort": "ligand exchange", "process": "A model of a step in thermal atomic layer etching. Materials and reagents are varied systematically, so this pair needn't be a known or workable etch.", "surface": "fluorinated rutile SnO₂(110), with 9.3 F per nm². The reacting atom is one of the top Sn atoms, chosen for its bonds to F. It starts with 5 O and 1 F as neighbours, of which 1 F is terminal.", "notation": "Each energy is that of its equation's right side less the left, so it's negative where energy is released. What isn't in square brackets is a gas.", "series": [{"series": "On fluorides and fluorinated surfaces, a metal atom takes 3 NH₂ in exchange for the surface's halide", "what_changes": "the surface", "here": "fluorinated rutile SnO₂(110), with 9.3 F per nm²"}, {"series": "On fluorinated rutile SnO₂(110), with 9.3 F per nm², one Sn atom takes 3 of an anionic ligand in exchange for the surface's halide", "what_changes": "the ligand", "here": "NH₂"}, {"series": "On fluorinated rutile SnO₂(110), with 9.3 F per nm², one Sn atom takes one NH₂ after another", "what_changes": "their number", "here": 3}], "method": {"slab": "The slab was cut from the bulk crystal, with 4 trilayers, of which the lowest 2 are held. Some of the top layer's O were each exchanged for two F, at places that were sought with the learned potential PET-MAD and ranked in r²SCAN+rVV10. Its back has the same ending, which is held too. For this record DFT relaxed all but the 78 held atoms of the slab's 156 (Sn₄₈O₈₄F₂₄), in a periodic cell of 11.71 by 11.71 Å at 70° (1.29 nm²) that is 35 Å high.", "dft": "Plane-wave PAW DFT in our DFT code, with a cutoff of 570 eV (around which the plane waves fade out), the Γ point alone, Gaussian smearing of 0.02 eV and a dipole correction. Each gas is one molecule in a box, at the same cutoff. Structures were converged on r²SCAN+rVV10's own forces, to 0.03 eV/Å unless a doubt says otherwise, by our optimiser, in which a learned potential only chooses the next point. Each energy is then a single point with a search for lower electronic states, magnetic ones included. The values in HSE06-D3(BJ), rev-vdW-DF2, RPBE and ωB97M-V are such single points on r²SCAN+rVV10's structures, and not those methods' own minima or saddles. RPBE has no dispersion term, so can put a state that dispersion binds, as it does a large adsorbed molecule, far too high.", "search": "Each changed surface was searched with the potential PET-MAD-S 1.6, learned from r²SCAN without spin, with D3(BJ) added, in 432 to 768 relaxations from random starts, short hot dynamics, ligands placed anew and hops of anions. Only forms in which every ligand is whole and bonded to the reacting atom, and no other metal atom has moved by over 1.6 Å, were counted. Those counts include a deeper search, from new starts and with more moves of anions, for the surface with 2 NH₂ on its Sn atom and 2 F fewer, the surface with 3 NH₂ on its Sn atom and 3 F fewer and the surface without its Sn atom and 4 F. The vacancy was also searched without the limit on moves, which gained 0.1 eV at most. More starts were then made from these states' forms and their relatives' (with other ligands, or more or fewer, on this slab or a like one), and most were first relaxed and ranked with a second learned potential. Such a start led DFT to the given form of [the surface with 2 NH₂ on its Sn atom and 2 F fewer] and [the surface with 3 NH₂ on its Sn atom and 3 F fewer]. This record's counts and times leave out that ranking, and the starts that weren't kept. Molecules' shapes and spins were searched with the learned potential OrbMol-v2. DFT relaxed the lowest one or few of each, and its own lowest is given. A lower form may exist."}, "known_errors": ["This sort missed our check against the temperatures at which chlorosilanes and TiCl₄ begin to etch fluoride powders, which tests only an order. Over 17 cases, the energy of an atom's whole removal from one flat face in r²SCAN+rVV10 put 28 of 38 like pairs (74%) in the measured order, where the mark was 75% and chance gives 50%. Those cases rest on seven slabs, and no other ligand or sort of surface was tested.", "A search with twice the effort and another seed led DFT to a form of one of the changed surfaces over 0.1 eV lower in 11 of 46 repeated cases (by up to 1.33 eV). Those repeats were made without any deeper search. On halides, slabs with 1.5 to 2.1 times the atoms changed 12 cases' energies by 0.076 eV on average (2.1% of their mean size), and by at most 0.22. VASP, on the same structures and where it found the same total moments, changed 26 cases' energies by 0.035 eV on average (1.3% of their mean size), and by at most 0.18. A finer k-mesh changed 24 cases' energies by 0.007 eV on average (0.2% of their mean size), and by at most 0.08.", "With two or more ligands on the atom, one search alone can miss a far lower form. ", "Molecules and crystals passed our check of the changes between like cases, against measured or tabulated enthalpies, which include the vibrations that these energies lack. r²SCAN+rVV10's mean errors, with their shares of the enthalpies' mean size, were 0.17 eV (5%) for 19 sublimations of halides, 0.10 eV (9%) for 13 gaseous dimers and adducts, 0.31 eV (33%) for 9 gas reactions that each exchange two to four F for Cl (half of it from InF₃ alone) and 0.33 eV (35%) for 4 reactions that form gaseous acetylacetonates. In the first two groups its values mostly lie above the enthalpies. On r²SCAN+rVV10's structures the four shares were 4, 8, 50 and 52% in HSE06-D3(BJ); 11, 10, 39 and 46% in rev-vdW-DF2; 43, 42, 41 and 53% in RPBE; 4, 5, 35 and 24% in ωB97M-V.", "Energies are electronic ones, extrapolated to no smearing, with no zero-point, thermal or entropy terms and no spin–orbit coupling. They hold for this slab and coverage, and the slab's size wasn't varied for this case.", "These are differences between minima. No barrier was calculated, nor any decomposition of the ligands, and each gas is the one written molecule, though some would condense or form larger ones."], "doubts": ["Binding on this face changes with the number of layers. On the bare slab, split water is bound about 0.1 eV (6%) more weakly than with five or six."], "values": [{"quantity": "energy to take up the last ligand from its acid", "definition": "[the surface with 2 NH₂ on its Sn atom and 2 F fewer] + NH₃ → [the surface with 3 NH₂ on its Sn atom and 3 F fewer] + HF", "eV": {"r²SCAN+rVV10": 1.11, "HSE06-D3(BJ)": 0.8, "rev-vdW-DF2": 0.8, "RPBE": 0.27, "ωB97M-V": 0.96}, "agreement": "The 4 methods with dispersion agree on the sign, and span 0.31 eV, or 28% of r²SCAN+rVV10's value. RPBE, without dispersion, has the same sign as r²SCAN+rVV10."}, {"quantity": "energy for the atom to leave with its ligands", "definition": "[the surface with 3 NH₂ on its Sn atom and 3 F fewer] → [the surface without its Sn atom and 4 F] + SnF(NH₂)₃", "eV": {"r²SCAN+rVV10": 4.02, "HSE06-D3(BJ)": 4.04, "rev-vdW-DF2": 3.42, "RPBE": 2.03, "ωB97M-V": 4.06}, "agreement": "The 4 methods with dispersion agree on the sign, and span 0.64 eV, or 16% of r²SCAN+rVV10's value. RPBE, without dispersion, has the same sign as r²SCAN+rVV10."}, {"quantity": "energy for the atom to leave as its plain halide", "definition": "[the starting surface] → [the surface without its Sn atom and 4 F] + SnF₄", "eV": {"r²SCAN+rVV10": 5.96, "HSE06-D3(BJ)": 5.73, "rev-vdW-DF2": 4.69, "RPBE": 2.67, "ωB97M-V": 5.98}, "agreement": "The 4 methods with dispersion agree on the sign, and span 1.29 eV, or 22% of r²SCAN+rVV10's value. RPBE, without dispersion, has the same sign as r²SCAN+rVV10."}, {"quantity": "energy of the whole removal from this site", "definition": "[the starting surface] + 3 NH₃ → [the surface without its Sn atom and 4 F] + SnF(NH₂)₃ + 3 HF", "eV": {"r²SCAN+rVV10": 7.43, "HSE06-D3(BJ)": 6.92, "rev-vdW-DF2": 6.01, "RPBE": 4.14, "ωB97M-V": 7.26}, "agreement": "The 4 methods with dispersion agree on the sign, and span 1.42 eV, or 19% of r²SCAN+rVV10's value. RPBE, without dispersion, has the same sign as r²SCAN+rVV10."}], "notes": ["In the search for the surface with 2 NH₂ on its Sn atom and 2 F fewer, the learned potential met a form 2.56 eV below the given one, in which a ligand was no longer bonded to the reacting atom, and which DFT didn't calculate. That form was passed over, so the state may be metastable.", "With 2 NH₂, 1 of the surface's own O has changed site. That state's energy includes this, on which the methods can differ much.", "In the search for the surface with 3 NH₂ on its Sn atom and 3 F fewer, the learned potential met a form 3.05 eV below the given one, in which a ligand was no longer bonded to the reacting atom, and which DFT didn't calculate. That form was passed over, so the state may be metastable.", "With 3 NH₂, 2 of the surface's own O have changed site. That state's energy includes this, on which the methods can differ much.", "With 3 NH₂, the Sn atom has moved 4.8 Å from its site, and is already partly removed."], "states": {"about": "All of these are r²SCAN+rVV10's, unless a key names another method. An atom's number is its place in the cell, and a bonded neighbour is any atom within about 1.3 times the sum of the covalent radii. A slab's gap and edges are those of the whole thin slab at its k-points, surface states and underside included, so they aren't the material's own. Where a molecule has no bound empty level, its LUMO is a state of its box. The dipole is the whole cell's, and is positive where its positive end is on top. Numbers differ from state to state. Positions are those of the reacting atom, its ligands and their bonded neighbours, or of the atoms around a vacancy, with the vacuum along +z.", "each": [{"state": "the starting surface", "formula": "Sn₄₈O₈₄F₂₄", "bonded_neighbours_Å": {"Sn139": "F151 1.90, O109 2.09, O123 2.09, O131 2.09, O127 2.09, O121 2.09"}, "bonds_that_tie_it_to_the_surface_Å": {"Sn139": [2.09, 2.09, 2.09, 2.09, 2.09]}, "bader_charges_e": {"Sn139": 2.65}, "gap_eV": {"r²SCAN+rVV10": 2.17, "HSE06-D3(BJ)": 3.29}, "band_edges_from_the_vacuum_eV": {"r²SCAN+rVV10": {"highest_filled": -9.93, "lowest_empty": -7.76}, "HSE06-D3(BJ)": {"highest_filled": -10.93, "lowest_empty": -7.64}}, "dipole_e_Å": -0.01, "positions_Å": "O109 7.16 0.92 16.07; O121 9.24 0.74 18.04; O123 6.62 -1.09 18.04; O127 5.08 1.10 18.04; O131 7.70 2.94 18.04; Sn139 7.16 0.92 18.15; F151 7.16 0.92 20.05"}, {"state": "the surface with 2 NH₂ on its Sn atom and 2 F fewer", "formula": "Sn₄₈N₂H₄O₈₄F₂₂", "other_starts_relaxed_by_dft_lie_higher_by_eV": [0.23, 0.36], "bonded_neighbours_Å": {"Sn139": "N155 1.99, N158 2.32, O131 2.02, O127 2.17, O123 2.18"}, "bonds_that_tie_it_to_the_surface_Å": {"Sn139": [2.02, 2.17, 2.18]}, "ligands'_bonds_to_metal_atoms_Å": ["NH₂: N155–Sn139 1.99", "NH₂: N158–Sn139 2.32, N158–Sn144 2.15"], "rise_from_its_starting_place_Å": 1.02, "bader_charges_e": {"Sn139": 2.37, "N155": -1.22, "N158": -1.28, "sum over the ligands": -0.84}, "gap_eV": {"r²SCAN+rVV10": 1.63, "HSE06-D3(BJ)": 2.52}, "dipole_e_Å": 1.23}, {"state": "the surface with 3 NH₂ on its Sn atom and 3 F fewer", "formula": "Sn₄₈N₃H₆O₈₄F₂₁", "other_starts_relaxed_by_dft_lie_higher_by_eV": [0.55, 0.65], "bonded_neighbours_Å": {"Sn139": "N157 1.99, N154 1.99, N160 2.11, O127 2.02"}, "bonds_that_tie_it_to_the_surface_Å": {"Sn139": [2.02]}, "ligands'_bonds_to_metal_atoms_Å": ["NH₂: N154–Sn139 1.99", "NH₂: N157–Sn139 1.99", "NH₂: N160–Sn139 2.11, N160–Sn140 2.19"], "rise_from_its_starting_place_Å": 2.85, "bader_charges_e": {"Sn139": 2.21, "N154": -1.24, "N157": -1.26, "N160": -1.32, "sum over the ligands": -1.27}, "gap_eV": {"r²SCAN+rVV10": 1.81, "HSE06-D3(BJ)": 2.87}, "band_edges_from_the_vacuum_eV": {"r²SCAN+rVV10": {"highest_filled": -7.16, "lowest_empty": -5.35}, "HSE06-D3(BJ)": {"highest_filled": -8.05, "lowest_empty": -5.19}}, "dipole_e_Å": 1.74, "positions_Å": "O127 2.67 1.78 19.33; Sn139 3.34 0.86 21.00; Sn140 4.66 -1.02 18.09; N154 1.90 -0.02 22.06; H155 1.12 0.60 22.27; H156 1.53 -0.82 21.54; N157 4.72 2.03 21.83; H158 5.07 2.69 21.12; H159 4.36 2.57 22.60; N160 4.38 -0.81 20.25; H161 3.85 -1.64 20.51; H162 5.31 -0.88 20.66"}, {"state": "NH₃", "formula": "NH₃", "bonded_neighbours_Å": {"H1": "N2 1.01"}, "bader_charges_e": {"H1": 0.35, "N2": -1.05}}, {"state": "HF", "formula": "HF", "bonded_neighbours_Å": {"H1": "F2 0.92"}, "bader_charges_e": {"H1": 0.72, "F2": -0.72}}, {"state": "the surface without its Sn atom and 4 F", "formula": "Sn₄₇O₈₄F₂₀", "other_starts_relaxed_by_dft_lie_higher_by_eV": [0.21, 0.46], "bonded_neighbours_Å": {"O109": "Sn85 1.97, Sn90 1.98", "O121": "Sn135 1.94, Sn143 1.95", "O131": "Sn136 1.94, Sn143 1.95", "O123": "Sn139 1.95, Sn133 1.95", "O127": "Sn139 1.95, Sn134 1.95", "Sn139": "O123 1.95, O127 1.95, O110 2.01, O126 2.16, O129 2.16", "Sn143": "O131 1.95, O121 1.95, O111 2.01, O122 2.11, O132 2.11", "Sn133": "O123 1.95, O128 2.04, O117 2.05, O115 2.06, F144 2.09, F149 2.15"}, "gap_eV": {"r²SCAN+rVV10": 1.68, "HSE06-D3(BJ)": 2.74}, "dipole_e_Å": 1.01, "positions_Å": "O109 7.17 0.92 16.01; O121 9.44 0.78 18.42; O123 6.51 -1.29 18.44; O127 4.86 1.07 18.44; O131 7.81 3.11 18.42; Sn133 7.75 -2.73 18.02; Sn139 4.66 -0.83 18.03; Sn143 9.67 2.67 18.02"}, {"state": "SnF(NH₂)₃", "formula": "SnN₃H₆F", "bonded_neighbours_Å": {"Sn1": "F2 1.94, N3 2.01, N9 2.01, N6 2.01"}, "bader_charges_e": {"Sn1": 2.27, "F2": -0.76, "N3": -1.26, "N6": -1.26, "N9": -1.26}, "homo_lumo_gap_eV": {"r²SCAN+rVV10": 5.08, "HSE06-D3(BJ)": 5.94}, "positions_Å": "Sn1 8.84 8.18 8.50; F2 9.56 6.42 8.90; N3 9.78 8.93 6.89; H4 10.52 9.58 7.14; H5 10.20 8.21 6.31; N6 6.87 7.99 8.14; H7 6.66 8.03 7.15; H8 6.49 7.12 8.49; N9 9.16 9.37 10.10; H10 8.32 9.48 10.65; H11 9.88 9.01 10.71"}, {"state": "SnF₄", "formula": "SnF₄", "bonded_neighbours_Å": {"Sn1": "F5 1.88, F4 1.88, F2 1.88, F3 1.88"}, "bader_charges_e": {"Sn1": 2.72, "F5": -0.68}}]}, "run_times": ["r²SCAN+rVV10 relaxation in our DFT code, with the learned potential PET-MAD choosing the steps, 15 runs (151 to 162 atoms): 72 to 360 s each on 16 vCPUs (AMD EPYC, AMD EPYC 9755, Intel Xeon).", "r²SCAN+rVV10 single point in our DFT code, with a search for lower electronic states, 15 runs (151 to 162 atoms): 98 to 272 s each on 16 vCPUs (AMD EPYC, AMD EPYC 9755, Intel Xeon 6975P-C, Intel Xeon Platinum 8375C).", "search for low forms with the learned potential PET-MAD and D3(BJ), 10 runs (151 to 162 atoms): 1,553 to 7,953 s each on 16 vCPUs (AMD EPYC, Intel Xeon).", "search for low forms with the learned potential PET-MAD and D3(BJ) (156 atoms): 2,001 s on 32 vCPUs (Intel Xeon).", "rev-vdW-DF2 single point in our DFT code, with a search for lower electronic states, 5 runs (151 to 162 atoms): 67 to 224 s each on 16 vCPUs (AMD EPYC, AMD EPYC 9755, Intel Xeon).", "RPBE single point in our DFT code, with a search for lower electronic states, 5 runs (151 to 162 atoms): 55 to 170 s each on 16 vCPUs (AMD EPYC, AMD EPYC 9755, Intel Xeon).", "HSE06-D3(BJ) single point in our DFT code, with a search for lower electronic states (156 atoms): 15 s on one H200.", "ωB97M-V single point in our DFT code, with a search for lower electronic states (156 atoms): 35 s on one H200.", "HSE06-D3(BJ) single point in our DFT code, with a search for lower electronic states, 2 runs (160 to 162 atoms): 20 s each on one H100.", "ωB97M-V single point in our DFT code, with a search for lower electronic states, 2 runs (160 to 162 atoms): 39 to 40 s each on one H100.", "search for a molecule's low forms with the learned potential OrbMol-v2, 4 runs (2 to 11 atoms): 13 to 33 s each on 8 vCPUs (AMD EPYC, Intel Xeon).", "r²SCAN+rVV10 relaxation of a molecule in our DFT code, with the learned potential OrbMol-v2 choosing the steps, 4 runs (2 to 11 atoms): 12 to 25 s each on 16 vCPUs (AMD EPYC, Intel Xeon).", "r²SCAN+rVV10 single point of a molecule in our DFT code, with a search for lower electronic states, 4 runs (2 to 11 atoms): 32 to 81 s each on 8 vCPUs (AMD EPYC, Intel Xeon).", "rev-vdW-DF2 single point of a molecule in our DFT code, with a search for lower electronic states, 4 runs (2 to 11 atoms): 18 to 50 s each on 8 vCPUs (AMD EPYC, AMD EPYC 9755, Intel Xeon).", "RPBE single point of a molecule in our DFT code, with a search for lower electronic states, 4 runs (2 to 11 atoms): 9 to 29 s each on 8 vCPUs (AMD EPYC, AMD EPYC 9755, Intel Xeon).", "HSE06-D3(BJ) single point of a molecule in our DFT code, with a search for lower electronic states, 2 runs (2 to 4 atoms): 19 to 54 s each on 8 vCPUs (AMD EPYC, Intel Xeon).", "ωB97M-V single point of a molecule in our DFT code, with a search for lower electronic states, 2 runs (2 to 4 atoms): 66 to 191 s each on 8 vCPUs (AMD EPYC, Intel Xeon).", "HSE06-D3(BJ) single point in our DFT code, with a search for lower electronic states, 2 runs (151 atoms): 732 to 964 s each on 16 vCPUs (AMD EPYC, Intel Xeon).", "ωB97M-V single point in our DFT code, with a search for lower electronic states, 2 runs (151 atoms): 1,204 to 1,850 s each on 16 vCPUs (AMD EPYC, Intel Xeon).", "HSE06-D3(BJ) single point of a molecule in our DFT code, with a search for lower electronic states (11 atoms): 10 s on one H100.", "ωB97M-V single point of a molecule in our DFT code, with a search for lower electronic states (11 atoms): 18 s on one H100.", "HSE06-D3(BJ) single point of a molecule in our DFT code, with a search for lower electronic states (5 atoms): 10 s on one H200.", "ωB97M-V single point of a molecule in our DFT code, with a search for lower electronic states (5 atoms): 13 s on one H200."]}